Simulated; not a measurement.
{"formula": "Rb3KAg2As2", "space_group": "Pm", "property": "effective masses", "method": {"name": "r²SCAN+rVV10 without spin–orbit coupling or phonons, as the bare bands' conductivity masses, averaged over each edge's carriers at 300 K", "program": "The DFT code and BoltzTraP2 26.3.1", "known_error": "We have no test on bands as narrow as its holes', whose masses depend strongly on the functional, and whose real carriers often hop as small polarons, while in our tests the electrons' masses of 12 semiconductors were 8% off HSE06's."}, "notes": ["A carrier's mass is the harmonic mean over directions.", "The distance to the next band is the least at one k-point, among the states within 0.1 eV of the edge.", "The remaining notes are on the crystal's structure and ground state.", "The gap in r²SCAN+rVV10 is typically 20 to 30% too narrow, by our tests."], "structure": {"cell": {"a": 6.427, "b": 6.079, "c": 6.617, "beta": 104.26}, "sites": [["Rb", "1a", 0, 0, 0], ["Rb", "1a", 0.3469, 0, 0.6625], ["Rb", "1b", 0.0722, 0.5, 0.369], ["K", "1b", 0.7262, 0.5, 0.7033], ["Ag", "2c", 0.5369, 0.2498, 0.1874], ["As", "1a", 0.7866, 0, 0.4446], ["As", "1b", 0.2929, 0.5, 0.926]], "relaxed_in": "r²SCAN+rVV10", "starting_structure": "a calculated one from the Open Quantum Materials Database"}, "values": {"electron_mass_mₑ": 0.42, "electron_masses_by_direction_mₑ": {"along b": 0.23, "at 4° from [10−1]": 0.57, "at 3° from [101]": 0.97}, "electron_density_of_states_mass_mₑ": 0.53, "effective_density_of_conduction_states_at_300_K_per_cm3": 9.7e+18, "conduction_bottom_at": "Γ", "distance_to_the_next_conduction_band_eV": 0.11, "hole_mass_mₑ": 4.0, "hole_masses_by_direction_mₑ": {"at 4° from [101]": 2.5, "along b": 4.0, "at 3° from [10−1]": 10}, "hole_density_of_states_mass_mₑ": 7.5, "effective_density_of_valence_states_at_300_K_per_cm3": 5.2e+20, "valence_top_at": "Γ", "distance_to_the_next_valence_band_eV": 0.19}, "ground_state": {"method": "r²SCAN+rVV10", "program": "dft", "energy_above_hull_meV_per_atom": 3, "magnetic_order": "none"}, "run_times": {"this_property": ["r²SCAN+rVV10 single point with band energies, 2 runs (8 atoms, 36 k-points): 17 s (bands at 1 k-point) and 28 s (bands at 63 k-points) on 4 vCPUs (Intel Xeon).", "r²SCAN+rVV10 single point with band energies, 5 runs (8 atoms, 36 k-points): from 8 s (bands at 145 k-points) to 28 s (bands at 320 k-points) on 16 vCPUs (Intel Xeon), summing to 1.7 min.", "BoltzTraP2, band interpolation and Boltzmann transport (8 atoms, 6 bands, 722 irreducible k-points): 30 s on 4 vCPUs (Intel Xeon).", "Together these used 32 vCPU-minutes."]}}